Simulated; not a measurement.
{"formula": "Li2PbPuBr8", "space_group": "P-1", "property": "orbital make-up of the electronic states", "method": {"name": "r²SCAN+U (U = 1 eV on Pu), with Löwdin's projections of the states", "program": "dft", "known_error": "We haven't tested it with a U on an f shell, and without a U another choice of orbitals often changes a share by 10 to 60% of itself, and typically moves a centre by 0.1 eV, or by 0.3 for an early metal's d and 0.7 for a metal's p."}, "notes": ["The DFT code projects the states on free atoms' orbitals, made orthogonal by Löwdin's method, and our own script averages over energy, so counts and shares are approximate.", "A shell's centre is the mean energy of the middle 80% of its filled states, over all its element's atoms, and its marks are the means around their 10% and 90% points. Its count includes its share of the bonds, so a formally empty shell has one too.", "Energies are from the valence-band top, and states are counted down to −12 eV, or −17 for Pb 6s, Pb 6p, Pu 6d and Br 4p. A shell may have gaps between its marks, so its centre is a mean and needn't be a level. Weight in a distant band can pull a mark far out, and the centre too.", "The U lowers the filled states of the shell that it acts on and raises the empty ones, so these figures depend on its size.", "In reality the 5f states of Pu are much changed by spin–orbit coupling and by correlation, which are left out, so their figures are only a rough guide.", "The shares of the highest filled and the lowest empty state are means over any states that are degenerate with them. Those within 0.3 eV can differ, since a flatter band nearby can outweigh that state.", "The rest of the states lies in shells that aren't named, such as most elements' outer s, or in no orbital, as between the atoms. Most metals' empty p shells aren't projected on, so their neighbours' counts and shares take in part of that weight.", "The d shell of Pu is wide enough to take in part of the neighbours' states, so its weight in the filled states can be too high.", "These states are calculated without spin–orbit coupling, which would split Br 4p and Pb 6p.", "The remaining notes are on the crystal's structure and ground state.", "r²SCAN+U can choose the wrong magnetic order, or give one to a crystal that really has none."], "caution": "The crystal's structure or ground state is in some doubt; see the notes after the results.", "structure": {"cell": {"a": 6.839, "b": 7.105, "c": 8.719, "alpha": 72.56, "beta": 89.75, "gamma": 78.54}, "sites": [["Li", "2i", 0.4571, 0.3589, 0.1758], ["Pb", "1a", 0, 0, 0], ["Pu", "1b", 0, 0, 0.5], ["Br", "2i", 0.1015, 0.2582, 0.2076], ["Br", "2i", 0.1203, 0.2322, 0.6704], ["Br", "2i", 0.37, 0.7525, 0.5448], ["Br", "2i", 0.408, 0.736, 0.0633]], "relaxed_in": "r²SCAN+U (U = 1 eV on Pu)", "starting_structure": "a calculated one from the Alexandria database"}, "values": {"filled_shells": {"Pb 6s": {"electrons_per_atom": 2.0, "centre_eV": -6.35, "lower_mark_eV": -7.3, "upper_mark_eV": -0.6}, "Pb 6p": {"electrons_per_atom": 1.3, "centre_eV": null, "lower_mark_eV": null, "upper_mark_eV": -1.5}, "Pu 6d": {"electrons_per_atom": 2.3, "centre_eV": null, "lower_mark_eV": null, "upper_mark_eV": -1.5}, "Pu 5f": {"electrons_per_atom": 4.9, "centre_eV": -2.09, "lower_mark_eV": -2.7, "upper_mark_eV": -0.8}, "Br 4p": {"electrons_per_atom": 5.4, "centre_eV": -1.52, "lower_mark_eV": -2.8, "upper_mark_eV": -0.5}}, "shares_within_0.3_eV_of_the_valence_band_top_percent": {"Br 4p": 84, "Pb 6s": 11, "Pu 5f": 3, "Pu 6d": 1, "the rest": 1}, "shares_within_0.3_eV_of_the_conduction_band_bottom_percent": {"Pu 5f": 80, "Br 4p": 18, "the rest": 1}, "shares_of_the_highest_filled_state_percent": {"Br 4p": 84, "Pb 6s": 13, "Pu 5f": 3, "the rest": 1}, "shares_of_the_lowest_empty_state_percent": {"Pu 5f": 91, "Br 4p": 8, "the rest": 1}, "other_spins_edge_below_the_valence_band_top_eV": 0.02, "other_spins_edge_above_the_conduction_band_bottom_eV": 1.29, "top_and_bottom_have_opposite_spins": false}, "ground_state": {"method": "r²SCAN+U", "program": "dft", "energy_above_hull_meV_per_atom": 33, "magnetic_order": "ferromagnetic", "kind_of_order_is_decided_in_this_method": false}, "notes_on_the_results": {"notes": ["Part of Pb 6p lies far down, among the s bands, which pull its lower mark down to −13.0 eV, and can pull its centre too, which comes out at −3.36 eV, so neither is given as a value.", "Part of Pu 6d lies far down, among the s bands, which pull its lower mark down to −14.0 eV, and can pull its centre too, which comes out at −4.48 eV, so neither is given as a value.", "The remaining notes are on the crystal's structure and ground state.", "The ground state's moments on plutonium are the spins alone, without the orbital moments that spin–orbit coupling brings. The real moments on plutonium, and their order, may be quite different, or they may vanish.", "The magnetic order is undecided, since the lowest states are too close to rank with confidence.", "The electrons with a U may settle in several states, and this is the lowest that a search found in this cell."]}, "run_times": {"this_property": ["r²SCAN+U single point with density of states (12 atoms, 100 k-points, 567-point k-mesh for the density of states, spin-polarised): 3.2 min on 16 vCPUs (Intel Xeon)."]}}